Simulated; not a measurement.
{"step": "CHCHCCH* + O* → CHCCHC* + OH*", "face": "Rh(100)", "about": "Part of a network of reactions for the thermal atomic layer deposition of Rh on itself. The slab was cut from the crystal at rev-vdW-DF2's lattice (a = 3.811 Å), and is 7.6 Å thick, with its lowest 60% of atoms held. In rev-vdW-DF2 its surface energy is 14% above that of the lowest face that was tried, (111). In rev-vdW-DF2's tests of this slab with Cl, CO and an adatom, a finer k-mesh than the energies' moved an energy of adsorption by up to 0.01 eV (0.6%), a wider cell (where the site was the same) by 0.007 eV (0.4%), and more held layers by 0.02 eV (1.1%), where the percentages are of those energies' mean size.", "method": "Plane-wave PAW DFT in our DFT code. rev-vdW-DF2 made the structures and vibrations, from starts that learned potentials proposed, and r²SCAN+rVV10, optB88-vdW and RPBE are single points on those structures. optB88-vdW is close kin to rev-vdW-DF2, so their agreement shows little, and RPBE has no dispersion, so it binds large fragments too weakly. A star marks what is adsorbed. Each fragment is alone in its cell on a clean face, where a film that grows is crowded and rough. Energies are electronic, with no zero-point energy unless they say so. The slab is Rh80, with its lowest 48 atoms held, in a cell of 1.16 nm² by 25 Å, with a dipole correction. Its k-mesh is 2×2 shifted for structures and 3×3 for energies, which are extrapolated from a Gaussian smearing of 0.2 eV. Each energy had a search for lower electronic states. rev-vdW-DF2's also tested for a magnet, and the other methods have spin only where it found one. Wavenumbers are with the slab held still, so by the reduced mass the stretch of a bond to one of its atoms is too low, by up to about half where that atom is much the lighter. Reactants and products are each at their lowest found, and apart, from runs that aren't among those timed here. Atoms count as bonded within 1.22 times the sum of their covalent radii plus 0.1 Å, and hollows of different stacking aren't told apart.", "search": "The learned potential PET-MAD began 18 scans and 40 guesses with the bonds half made, and refined the lowest, which it also tried at 24 other places. Another learned potential climbed from 32 copies of the lowest tops. DFT tried 3 of the lowest paths, and a lower one may exist. Moves between sites and conformers are taken to be faster than the step. One calculator jumped between all these structures, which is the likely cause of any warning on its trajectory's energy.", "known_errors": ["Against 15 barriers of small molecules on Ru, Rh, Ir and NiAl, derived from measurements (three are those of functionals that match molecular beams, one of them RPBE), the mean absolute error was 0.41 eV (46% of the mean size) in rev-vdW-DF2, 0.50 (55%) in r²SCAN+rVV10, 0.35 (39%) in optB88-vdW and 0.16 (18%) in RPBE. On average rev-vdW-DF2 put the 7 from the gas 0.56 eV (77%) too low, the 5 splittings on the surface 0.29 eV (31%) too low and the 3 recombinations 0.28 eV (22%) too high. In rev-vdW-DF2, 29 differences between them of over 0.2 eV (0.87 on average) were 58% off, and 86% had the right sign. So rev-vdW-DF2 missed our pass mark (0.2 eV and 25%, with differences under 50% off and 85% right in sign). RPBE met it. Trends between faces are barely tested. No measured case had a halogen, a precursor or a large ligand, or was on Mo or a silicide.", "A random 162 steps were searched again on PET-MAD alone, about three times as hard and from another seed. In rev-vdW-DF2 its top was over 0.1 eV lower (about 14% of a typical barrier) in 24, and that much higher in 11. Only 10 of the lower ones were converged saddles that lead to the products, and those were at most 0.5 eV lower.", "As a test of the program alone, VASP made r²SCAN+rVV10 single points on the same structures for 1099 steps of smaller fragments without spin. Its barriers differed from our DFT code's by a mean 0.004 eV (0.6% of their mean size), and by at most 0.03."], "outcome": "The top is a saddle that was converged on DFT's forces, with a negative curvature along its mode. DFT relaxations from its two sides gave the structures before and after it. Those could stop at 0.05 eV/Å, so either may be a shelf and no true minimum.", "top_above_the_reactants_eV": {"rev-vdW-DF2": 1.19, "r²SCAN+rVV10": 1.3, "optB88-vdW": 1.24, "RPBE": 1.2, "range": "0.11 eV, 9% of their mean size (0.11 eV without RPBE)"}, "reaction_energy_eV": {"rev-vdW-DF2": 0.07, "r²SCAN+rVV10": 0.06, "optB88-vdW": 0.14, "RPBE": -0.02, "range": "0.16 eV, of values near zero (0.08 eV without RPBE)", "signs": "too near zero to tell"}, "rates": {"about": "By transition-state theory, at kT/h over the highest in free energy of the top and the two sides, with no tunnelling, diffusion or count of equivalent paths. Where two fragments meet, a constant is per site, and is to be multiplied by both coverages. The adsorbate's atoms vibrate harmonically on a rigid slab, with imaginary modes and those under 50 cm⁻¹ raised to that, which understates the entropy of what is loosely bound.", "°C": [200, 300, 400], "forward": {"rev-vdW-DF2_zero_point_change_to_the_top_eV": -0.14, "rev-vdW-DF2_prefactor_over_the_top_at_300_°C_per_s": "4.3e+12", "log10_rate_constant_per_s": {"rev-vdW-DF2": [1.4, 3.4, 4.8], "r²SCAN+rVV10": [0.2, 2.4, 3.9], "optB88-vdW": [0.9, 3.0, 4.4], "RPBE": [1.2, 3.2, 4.7], "range": [1.2, 1.0, 0.9], "range_without_RPBE": [1.2, 1.0, 0.9]}}, "backward": {"rev-vdW-DF2_zero_point_change_to_the_top_eV": -0.14, "rev-vdW-DF2_prefactor_over_the_top_at_300_°C_per_s": "3.1e+12", "log10_rate_constant_per_s": {"rev-vdW-DF2": [2.1, 3.9, 5.2], "r²SCAN+rVV10": [0.8, 2.8, 4.3], "optB88-vdW": [2.4, 4.1, 5.4], "RPBE": [1.0, 3.0, 4.4], "range": [1.6, 1.3, 1.1], "range_without_RPBE": [1.6, 1.3, 1.1]}}}, "in_rev-vdW-DF2": {"apart": {"CHCHCCH*": "C to 2 Rh (×3); C to 1 Rh", "O*": "O to 4 Rh", "CHCCHC*": "C to 4 Rh; C to 1 Rh; C to 2 Rh (×2)", "OH*": "O to 2 Rh"}, "along_the_path": {"before": {"eV_against_the_top_on_the_structures_mesh": -1.1, "parting_C6–H7_Å": 1.1, "forming_H7–O8_Å": 2.75, "bonded": "C to 2 Rh (×3); C to 1 Rh; O to 2 Rh"}, "top": {"eV_against_the_top_on_the_structures_mesh": 0.0, "parting_C6–H7_Å": 1.4, "forming_H7–O8_Å": 1.32, "bonded": "C to 2 Rh (×3); C to 1 Rh; O to 2 Rh"}, "after": {"eV_against_the_top_on_the_structures_mesh": -1.12, "parting_C6–H7_Å": 3.2, "forming_H7–O8_Å": 0.98, "bonded": "C to 2 Rh (×2); C to 1 Rh; C to 4 Rh; O to 2 Rh"}}, "at_the_top": {"bonds_to_the_slab_Å": {"C1–Rh(s)": [2.13, 2.13], "C3–Rh(s)": [1.99, 2.06], "C4–Rh(s)": [2.35], "C6–Rh(s)": [1.98, 2.0], "O8–Rh(s)": [1.98, 1.99]}, "own_bonds_Å": {"C1–H2": 1.1, "C1–C3": 1.44, "C3–C4": 1.45, "C4–H5": 1.1, "C4–C6": 1.45, "C6–H7": 1.4}, "bader_charge_e": -1.15, "bader_charges_e": {"C1": -0.21, "H2": 0.08, "C3": -0.23, "C4": -0.04, "H5": 0.07, "C6": -0.39, "H7": 0.41, "O8": -0.84}, "work_function_eV": {"clean": 5.37, "with_it": 5.14}, "d_band_centre_of_the_bonded_atoms_when_clean_eV": -1.69, "largest_move_of_a_slab_atom_Å": 0.16, "wavenumbers_cm-1": "1714i 153 270 291 347 360 402 424 438 463 497 524 584 672 795 907 1008 1015 1083 1198 1242 1298 2941 3001", "structure_Å": "C1 0.00 0.00 1.50; H2 -0.03 0.50 2.48; C3 0.08 -1.43 1.39; C4 -0.45 -2.66 1.95; H5 -1.09 -2.63 2.83; C6 -0.03 -3.94 1.41; H7 -0.05 -5.31 1.71; O8 -0.01 -6.61 1.50; Rh(s) -1.32 0.94 0.10; Rh(s) 1.31 0.95 0.11; Rh(s) -1.46 -1.71 0.05; Rh(s) 1.46 -1.68 -0.02; Rh(s) -1.42 -4.35 0.03; Rh(s) 1.39 -4.30 0.07; Rh(s) -1.38 -7.06 0.12; Rh(s) 1.37 -7.03 0.14"}}, "run_times": ["a search for a fragment's poses with the learned potential PET-MAD (87 atoms): 721 s on 16 vCPUs (Intel Xeon).", "a search for a step's saddles with the learned potential PET-MAD (88 atoms): 550 s on 16 vCPUs (AMD EPYC).", "rev-vdW-DF2 search for a saddle and its ends in our DFT code, with the learned potential PET-MAD choosing the steps (88 atoms): 1,122 s on 16 vCPUs (Intel Xeon).", "rev-vdW-DF2 relaxation of a slab in our DFT code (80 atoms): 67 s on 16 vCPUs (Intel Xeon).", "rev-vdW-DF2 single point on a slab in our DFT code, with a search for lower electronic states, 3 runs (80 to 88 atoms): 36 to 1,157 s each on 16 vCPUs (AMD EPYC, Intel Xeon).", "r²SCAN+rVV10 single point on a slab in our DFT code, with a search for lower electronic states, 2 runs (80 to 88 atoms): 157 to 697 s each on 16 vCPUs (AMD EPYC, Intel Xeon).", "optB88-vdW single point on a slab in our DFT code, with a search for lower electronic states, 2 runs (80 to 88 atoms): 102 to 129 s each on 16 vCPUs (AMD EPYC, Intel Xeon).", "RPBE single point on a slab in our DFT code, with a search for lower electronic states, 2 runs (80 to 88 atoms): 151 to 153 s each on 16 vCPUs (Intel Xeon).", "searches for saddles and their ends with a learned potential, and not DFT (88 atoms): 17 s on one shared H100.", "rev-vdW-DF2 force constants of an adsorbate by finite differences in our DFT code, 2 runs (88 atoms): 671 to 733 s each on 16 vCPUs (Intel Xeon)."]}